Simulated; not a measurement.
{"formula": "Mn3Ni", "space_group": "P4/mmm", "property": "magnetic ground state among collinear orders", "method": {"name": "r²SCAN", "program": "dft", "known_error": "On metals of V to Ni other than oxides and halides in our tests, it told rightly whether a magnet has a net moment or is an antiferromagnet in 82 of 96, made strong magnets' net moments 14% too large on average, and gave moments to 13 of 22 that have no magnetic order. Its competing phases and elements may have used any of our builds. Put on one zero, their energies agreed within 0.13 meV per atom in nine of ten, but about one magnetic run in fifty ended in another state."}, "notes": ["The moments are spins alone, and a site's is that within a sphere whose radius is about 0.4 of its atom's shortest bond.", "A label such as Mn1 counts that element's sites, in the structure's order.", "Moments that are too large can reverse the polarisation's sign, as they do in iron.", "In our tests r²SCAN made most magnetic metals' net moments too large, a few by over half. A weak moment can be several times too large, and even a large one may not be real.", "r²SCAN's large moments on Mn made several metals' volumes over 5% too large in our tests."], "caution": "Some of these results are doubtful; see the notes after them.", "values": {"magnetic_order": "ferrimagnetic", "kind_of_order_is_decided_in_this_method": true, "net_moment_μB_per_formula_unit": 4.79, "magnetisation_T": 1.03, "site_moments_μB": {"Mn1": -3.72, "Mn2": 3.75, "Ni": 0.93}, "spin_polarisation_at_fermi_level_percent": -30, "list_of_orders": [{"order": "the ground state's order (spins opposed in all of the Mn1–Mn2 pairs at 2.66 Å, none of the Mn2–Mn2 pairs at 2.90 Å and none of the Mn1–Mn1 pairs at 2.96 Å)", "energy_meV_per_magnetic_atom": 0}, {"order": "spins opposed in all of the Mn1–Mn2 pairs at 2.66 Å, all of the Mn2–Mn2 pairs at 2.90 Å and none of the Mn1–Mn1 pairs at 2.96 Å", "energy_meV_per_magnetic_atom": 53}, {"order": "spins opposed in half of the Mn1–Mn2 pairs at 2.66 Å, none of the Mn2–Mn2 pairs at 2.90 Å and none of the Mn1–Mn1 pairs at 2.96 Å", "energy_meV_per_magnetic_atom": 62}]}, "structure": {"cell": {"a": 2.954, "c": 6.195}, "sites": [["Mn", "1a", 0, 0, 0], ["Mn", "2h", 0.5, 0.5, 0.2652], ["Ni", "1b", 0, 0, 0.5]], "relaxed_in": "r²SCAN", "starting_structure": "a calculated one from the Alexandria database"}, "ground_state": {"method": "r²SCAN", "program": "dft", "energy_above_hull_meV_per_atom": 7}, "notes_on_the_results": {"notes": ["By their coarse meshes of k-points, the list's energies can be several meV off.", "The polarisation is averaged over about 0.1 eV, and is negative since it favours the minority spin.", "The crystal's relaxation moved far from the starting structure.", "The crystal's relaxation began in space group Pmmm with 4 atoms in the primitive cell, and ended within 0.03 Å of the higher symmetry of space group P4/mmm.", "Spins are parallel out to 2.55 Å, and opposed in all of the Mn1–Mn2 pairs at 2.66 Å and in none of the Mn2–Mn2 pairs at 2.91 Å.", "This is the lowest state found from 20 collinear starts. The list's distances and energies, per Mn or Ni atom, are from rougher runs with fewer k-points, on the structure relaxed from parallel spins. Some spins of a parallel start turned over by themselves, so there is no relaxed parallel state to compare with. The list leaves out further states, from +118 up."]}}